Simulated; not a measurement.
{"formula": "C7H7N5S", "space_group": "C2/c", "property": "orbital make-up of the electronic states", "method": {"name": "r²SCAN+rVV10, with Löwdin's projections of the states", "program": "our DFT code", "known_error": "In our tests on 61 crystals, our DFT code and VASP agreed within 0.05 eV on a centre and 1 point on a share nine times in ten, but another choice of orbitals often changes a share by 10 to 60% of itself, and typically moves a centre by 0.1 eV, or by 0.3 for an early metal's d and 0.7 for a metal's p."}, "notes": ["Our DFT code projects the states on free atoms' orbitals, made orthogonal by Löwdin's method, and our own script averages over energy, so counts and shares are approximate.", "A shell's centre is the mean energy of the middle 80% of its filled states, over all its element's atoms, and its marks are the means around their 10% and 90% points. Its count includes its share of the bonds, so a formally empty shell has one too.", "Energies are from the valence-band top, and states are counted down to −12 eV. A shell may have gaps between its marks, so its centre is a mean and needn't be a level. Weight in a distant band can pull a mark far out, and the centre too.", "The shares of the highest filled and the lowest empty state are means over any states that are degenerate with them. Those within 0.3 eV can differ, since a flatter band nearby can outweigh that state.", "The rest of the states lies in shells that aren't named, such as most elements' outer s, or in no orbital, as between the atoms.", "The remaining notes are on the crystal's structure and ground state.", "In a crystal of molecules, the gap in r²SCAN+rVV10 was typically 35 to 45% narrower than by G₀W₀ in our tests."], "caution": "Some of these results are doubtful; see the notes after them.", "structure": {"cell": {"a": 7.485, "b": 14.607, "c": 14.845, "beta": 95.81}, "sites": [["C", "8f", 0.007, 0.208, 0.027], ["C", "8f", 0.011, 0.3565, 0.5229], ["C", "8f", 0.0721, 0.2294, 0.3959], ["C", "8f", 0.092, 0.3848, 0.4475], ["C", "8f", 0.1236, 0.32, 0.382], ["C", "8f", 0.1851, 0.0912, 0.8174], ["C", "8f", 0.2079, 0.3395, 0.2999], ["H", "8f", -0.0127, 0.4052, 0.5756], ["H", "8f", 0.0471, 0.1382, 0.0133], ["H", "8f", 0.0944, 0.1767, 0.3472], ["H", "8f", 0.1216, 0.2214, 0.8747], ["H", "8f", 0.1323, 0.4553, 0.4418], ["H", "8f", 0.1731, 0.4499, 0.7403], ["H", "8f", 0.1813, 0.0319, 0.1712], ["N", "8f", 0.0382, 0.2703, 0.9639], ["N", "8f", 0.173, 0.1829, 0.8221], ["N", "8f", 0.1994, 0.4908, 0.796], ["N", "8f", 0.236, 0.2259, 0.7512], ["N", "8f", 0.2373, 0.4232, 0.2618], ["S", "8f", 0.1296, 0.0108, 0.8899]], "relaxed_in": "r²SCAN+rVV10", "starting_structure": "a measured one from the Crystallography Open Database"}, "values": {"filled_shells": {"C 2p": {"electrons_per_atom": 2.5, "centre_eV": -5.42, "lower_mark_eV": -9.9, "upper_mark_eV": -1.7}, "H 1s": {"electrons_per_atom": 0.6, "centre_eV": -6.79, "lower_mark_eV": -10.4, "upper_mark_eV": -3.4}, "N 2p": {"electrons_per_atom": 3.4, "centre_eV": -5.43, "lower_mark_eV": -10.2, "upper_mark_eV": -1.5}, "S 3p": {"electrons_per_atom": 4.4, "centre_eV": -1.4, "lower_mark_eV": -5.0, "upper_mark_eV": -0.1}}, "shares_within_0.3_eV_of_the_valence_band_top_percent": {"S 3p": 58, "N 2p": 29, "C 2p": 11, "H 1s": 1, "the rest": 1}, "shares_within_0.3_eV_of_the_conduction_band_bottom_percent": {"C 2p": 55, "N 2p": 39, "S 3p": 1, "H 1s": 1, "the rest": 4}, "shares_of_the_highest_filled_state_percent": {"S 3p": 57, "N 2p": 35, "C 2p": 7, "the rest": 1}, "shares_of_the_lowest_empty_state_percent": {"C 2p": 54, "N 2p": 40, "S 3p": 1, "H 1s": 1, "the rest": 4}}, "ground_state": {"method": "r²SCAN+rVV10", "program": "our DFT code", "energy_above_hull_meV_per_atom": 242, "magnetic_order": "none"}, "notes_on_the_results": {"notes": ["What a shell has below the lowest energy that is counted, as in the 2s bands of N, O and F, is left out, so its count can be short. That limit may run through a band here, so the marks and centres of H 1s and N 2p may depend on it."]}, "run_times": {"this_property": ["Our DFT code, r²SCAN+rVV10 single point with density of states (80 atoms, 48 k-points, 324-point k-mesh for the density of states): 4.7 min on 16 vCPUs (Intel Xeon)."]}}